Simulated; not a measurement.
{"material": "amorphous SiO₂/largely crystalline HfO₂ with an oxide layer of 75% Y and 25% Mg", "family": "dipole layers between amorphous silica and largely crystalline hafnia", "design": {"dopant": "Mg", "codopant": "Y", "share": 75}, "added_cations_1e14_per_cm2": {"Mg": 1.81, "Y": 5.44}, "method": "Learned potentials made this structure. NEP89 quenched the two films, and PET-MAD relaxed them, and then, with every mass set to 25 u, melted the middle of the stack at 5000 K, held it at 3200 K for 4.5 ps, cooled it to 1400 K in 9 ps and then to 100 K, and relaxed it. r²SCAN at 500 eV (PAW, Γ point, dipole correction) then relaxed it for up to 12 steps, towards 0.12 eV/Å. Atoms tagged 0 stayed where the potentials put them, and those tagged 2 moved as one body. The undoped stacks' and crystalline oxides' values were calculated beforehand in the DFT code, with the same PAW files. A threshold shift is the vacuum step of a blank, which is the same stack with a layer of HfO₂, less this stack's.", "check_against_measurements": "This method missed its check: for six elements, differences between mean shifts were 0.32 V off, where 0.25 was allowed and predicting no change gives 0.44. That supports a large change's direction, and not its size. The other quantities are unchecked. Measured with Y alone, in other stacks: −0.14 V for 0.1 nm of its oxide, and −0.22 V for 0.7 nm (Zheng et al., IEEE Transactions on Electron Devices, 2022).", "limits": "There is no silicon channel, gate metal or fixed charge, and the layer was put at the interface by hand. The potentials have no explicit long-range electrostatics. PET-MAD's energies favour large dipoles more than r²SCAN's do, so it probably exaggerates differences between layers. The slab's free faces can set its gap. The melt's height is fixed by an assumed volume for each oxide, which the added thickness mostly repeats.", "note": "This is one small glass. Its step scatters from glass to glass by 0.6 to 1.2 V, depending on the layer, so only the mean of many is a prediction. A state's shares are as the DFT code divides it among the atoms, and another division would give other shares.", "zero_of_the_shifts": "The blank only adds HfO₂ to HfO₂, which should shift nothing, yet its vacuum step lies 0.26 ± 0.05 V from that of the stack with no layer, for an unknown cause. So the zero of these shifts is unsure by about that much, and those from the blank were mostly more negative than the measured ones.", "threshold_shift_of_all_cells_V": {"mean": -0.417, "standard_error": 0.074, "cells": 127, "mean_from_the_stack_with_no_layer": -0.151}, "r2SCAN": {"vacuum_step_hafnia_less_silica_eV": -0.41, "slab_gap_eV": 4.173, "highest_filled_state_shares": {"Si": 0.0, "O": 0.95, "Hf": 0.04, "Mg": 0.0, "Y": 0.01}, "lowest_empty_state_shares": {"Si": 0.09, "O": 0.63, "Hf": 0.09, "Mg": 0.02, "Y": 0.17}, "threshold_shift_V": -1.507, "largest_force_left_eV_per_angstrom": 0.107, "dopants": {"Mg": {"effective_coordination_number": 4.24, "oxygen_bond_angstrom": 1.995, "share_of_its_oxygens_on_Si": 0.56, "share_of_its_oxygens_on_Hf": 0.56}, "Y": {"effective_coordination_number": 5.52, "oxygen_bond_angstrom": 2.272, "share_of_its_oxygens_on_Si": 0.5, "share_of_its_oxygens_on_Hf": 0.54}}, "Si_O_Si_bridges": 42, "oxygens_on_one_Si": 12, "O_O_bonds": 0}, "structure_from_the_learned_potentials": {"cell_angstrom": [10.5, 10.5, 29.0], "elements": "Si Si O O Si O Si O O O O O Si O O O Si O O O O Si O O Si O O O O O Si O O O O O O Si O O Si O O O Si O O O O O O Si O Si O O O Si O Si Si O Si Si Si Si Si O Si O Si O O O O Hf O Hf O O Hf O O Hf Hf Hf O Hf Hf O Hf O O O O O O O O Hf Hf O O O Hf Hf O Hf O O O O O Hf O O Hf Hf O O O Hf O O O O O Hf O O O Hf Hf O O O O Hf Hf Hf O O O O O O Mg O O O Y O Y O Y O O Y Y Y Mg O O", "tags": "1110110010101001010011110011100110001110111001110010000001111010000001102221222211111211211112222121222122122211211222111121112111222122112121211111111111111111111", "positions_angstrom": [[10.292, 4.266, 10.939], [9.644, 1.09, 13.658], [9.586, 7.513, 10.052], [8.092, 8.083, 7.783], [0.315, 3.107, 8.998], [0.439, 5.048, 12.167], [3.524, 4.917, 7.808], [3.116, 3.634, 6.864], [0.438, 4.694, 9.473], [4.098, 6.416, 5.316], [4.202, 0.82, 12.749], [0.769, 2.7, 5.887], [9.758, 8.821, 10.953], [2.774, 8.664, 6.286], [2.64, 6.227, 7.449], [7.626, 1.662, 9.8], [5.498, 5.743, 5.949], [2.277, 2.722, 12.795], [1.29, 6.825, 5.361], [4.812, 10.078, 5.88], [4.826, 9.92, 10.559], [4.556, 4.494, 10.685], [0.346, 10.47, 13.642], [2.924, 1.183, 10.534], [6.309, 0.128, 6.075], [5.06, 5.32, 7.455], [5.42, 9.036, 13.082], [4.455, 3.071, 11.432], [3.535, 4.594, 9.405], [6.863, 2.955, 7.518], [2.055, 2.389, 6.844], [5.062, 1.721, 9.141], [0.142, 3.923, 16.468], [10.346, 6.828, 7.702], [1.585, 2.335, 8.402], [8.13, 5.674, 8.796], [0.78, 9.373, 11.224], [8.011, 0.743, 11.082], [9.064, 1.287, 12.153], [6.619, 6.899, 5.893], [0.664, 9.098, 12.867], [10.452, 2.662, 10.526], [7.183, 6.478, 11.498], [3.594, 10.123, 8.316], [2.75, 7.057, 6.056], [8.451, 0.683, 14.69], [6.086, 4.578, 10.127], [6.725, 0.437, 12.017], [6.418, 1.572, 5.315], [9.166, 7.465, 5.461], [8.656, 9.874, 10.47], [3.431, 10.082, 6.709], [10.021, 4.987, 5.95], [7.791, 7.989, 6.175], [2.642, 0.963, 6.345], [6.151, 4.342, 5.341], [6.517, 0.387, 7.66], [5.115, 1.872, 16.219], [8.678, 4.55, 11.118], [4.062, 0.5, 9.587], [3.371, 1.961, 11.922], [9.66, 3.036, 7.871], [7.466, 5.383, 10.324], [9.029, 7.041, 8.622], [10.364, 6.546, 6.091], [6.956, 3.012, 5.885], [6.589, 1.735, 8.545], [8.534, 3.008, 5.488], [9.867, 3.431, 6.296], [2.152, 5.07, 14.535], [5.241, 10.272, 12.084], [7.341, 9.453, 5.622], [5.984, 7.379, 23.678], [8.377, 9.128, 21.671], [3.177, 0.378, 23.626], [8.21, 2.174, 19.589], [5.655, 2.129, 21.867], [9.794, 0.375, 22.156], [5.984, 0.379, 23.679], [3.127, 9.13, 21.669], [0.529, 3.647, 18.367], [4.72, 7.138, 15.25], [10.028, 6.853, 14.96], [3.244, 2.183, 19.491], [5.298, 7.349, 17.102], [7.128, 9.128, 23.256], [9.52, 7.409, 20.073], [0.267, 0.426, 18.097], [4.542, 7.379, 22.152], [4.323, 7.274, 20.11], [3.251, 8.932, 19.582], [0.977, 5.506, 18.929], [6.417, 2.872, 16.319], [5.655, 5.628, 21.866], [3.126, 2.13, 21.669], [0.735, 0.375, 23.682], [3.126, 5.632, 21.67], [4.153, 5.889, 17.915], [8.425, 3.879, 23.63], [8.098, 5.901, 19.4], [1.88, 5.626, 23.257], [5.984, 3.88, 23.68], [0.405, 9.127, 21.869], [4.642, 1.922, 17.891], [7.129, 5.628, 23.257], [1.88, 2.126, 23.257], [6.77, 5.778, 17.32], [7.129, 2.127, 23.257], [0.734, 3.876, 23.685], [3.175, 3.878, 23.625], [1.667, 7.336, 16.911], [7.098, 0.389, 19.168], [8.376, 2.13, 21.672], [1.487, 6.81, 15.087], [8.186, 4.911, 14.85], [3.176, 7.379, 23.628], [9.792, 7.376, 22.157], [4.543, 3.879, 22.152], [4.137, 0.337, 19.96], [9.647, 3.765, 19.978], [7.156, 3.936, 19.321], [2.952, 5.668, 19.522], [0.404, 5.626, 21.87], [9.275, 6.29, 17.781], [4.287, 3.904, 20.051], [7.046, 7.561, 19.367], [0.404, 2.127, 21.872], [8.212, 6.573, 16.035], [7.431, 7.372, 14.155], [9.529, 0.423, 20.04], [0.736, 7.376, 23.682], [1.881, 9.125, 23.256], [9.792, 3.876, 22.158], [1.302, 1.806, 19.239], [8.425, 7.379, 23.631], [8.426, 0.377, 23.629], [9.274, 2.108, 17.905], [8.232, 9.208, 19.543], [4.544, 0.38, 22.154], [0.458, 7.539, 18.482], [5.655, 9.129, 21.866], [1.0, 1.196, 16.501], [8.376, 5.63, 21.672], [9.555, 9.166, 18.011], [10.184, 2.504, 14.172], [1.896, 7.433, 19.889], [2.356, 4.708, 12.662], [1.577, 9.515, 18.612], [2.584, 3.74, 18.302], [7.103, 8.286, 16.553], [1.736, 2.824, 15.172], [1.735, 8.169, 13.577], [5.446, 4.126, 17.972], [3.894, 2.447, 15.404], [5.469, 6.894, 13.226], [4.094, 5.545, 11.858], [4.481, 8.954, 17.965], [8.93, 6.103, 13.073], [6.916, 9.58, 14.825], [8.716, 2.969, 15.799], [5.436, 0.11, 18.213], [9.658, 8.318, 12.55], [5.635, 0.343, 16.091]]}, "structure_after_r2SCAN": {"cell_angstrom": [10.5, 10.5, 29.0], "elements": "Si Si O O Si O Si O O O O O Si O O O Si O O O O Si O O Si O O O O O Si O O O O O O Si O O Si O O O Si O O O O O O Si O Si O O O Si O Si Si O Si Si Si Si Si O Si O Si O O O O Hf O Hf O O Hf O O Hf Hf Hf O Hf Hf O Hf O O O O O O O O Hf Hf O O O Hf Hf O Hf O O O O O Hf O O Hf Hf O O O Hf O O O O O Hf O O O Hf Hf O O O O Hf Hf Hf O O O O O O Mg O O O Y O Y O Y O O Y Y Y Mg O O", "tags": "1110110010101001010011110011100110001110111001110010000001111010000001102221222211111211211112222121222122122211211222111121112111222122112121211111111111111111111", "positions_angstrom": [[10.307, 4.285, 10.921], [9.682, 1.116, 13.608], [9.572, 7.525, 10.049], [8.092, 8.083, 7.783], [0.318, 3.11, 8.996], [0.459, 5.097, 12.122], [3.524, 4.917, 7.808], [3.116, 3.634, 6.864], [0.441, 4.703, 9.444], [4.098, 6.416, 5.316], [4.143, 0.819, 12.725], [0.769, 2.7, 5.887], [9.705, 8.852, 10.929], [2.774, 8.664, 6.286], [2.64, 6.227, 7.449], [7.623, 1.674, 9.791], [5.498, 5.743, 5.949], [2.271, 2.788, 12.719], [1.29, 6.825, 5.361], [4.812, 10.078, 5.88], [4.843, 9.958, 10.54], [4.585, 4.481, 10.662], [0.398, 10.513, 13.58], [2.914, 1.209, 10.5], [6.309, 0.128, 6.075], [5.06, 5.32, 7.455], [5.441, 9.054, 13.034], [4.491, 3.058, 11.409], [3.542, 4.582, 9.397], [6.863, 2.955, 7.518], [2.055, 2.389, 6.844], [5.052, 1.739, 9.106], [0.18, 3.995, 16.36], [10.346, 6.828, 7.702], [1.585, 2.335, 8.402], [8.13, 5.674, 8.796], [0.724, 9.434, 11.139], [7.972, 0.753, 11.083], [9.081, 1.261, 12.105], [6.619, 6.899, 5.893], [0.678, 9.148, 12.785], [10.466, 2.678, 10.527], [7.183, 6.478, 11.462], [3.594, 10.123, 8.316], [2.75, 7.057, 6.056], [8.501, 0.703, 14.646], [6.109, 4.547, 10.096], [6.682, 0.537, 12.034], [6.418, 1.572, 5.315], [9.166, 7.465, 5.461], [8.537, 9.845, 10.471], [3.431, 10.082, 6.709], [10.021, 4.987, 5.95], [7.791, 7.989, 6.175], [2.642, 0.963, 6.345], [6.151, 4.342, 5.341], [6.517, 0.387, 7.66], [5.142, 1.939, 16.088], [8.692, 4.553, 11.098], [4.06, 0.521, 9.574], [3.362, 1.986, 11.888], [9.66, 3.036, 7.871], [7.471, 5.373, 10.311], [9.029, 7.041, 8.622], [10.364, 6.546, 6.091], [6.956, 3.012, 5.885], [6.589, 1.735, 8.545], [8.534, 3.008, 5.488], [9.867, 3.431, 6.296], [2.212, 5.138, 14.464], [5.224, 10.309, 12.076], [7.341, 9.453, 5.622], [6.02, 7.454, 23.56], [8.413, 9.202, 21.553], [3.213, 0.453, 23.507], [8.25, 2.232, 19.477], [5.691, 2.203, 21.749], [9.83, 0.449, 22.038], [6.02, 0.454, 23.56], [3.163, 9.204, 21.55], [0.567, 3.724, 18.259], [4.79, 7.211, 15.195], [10.065, 6.885, 14.875], [3.271, 2.255, 19.376], [5.356, 7.416, 17.051], [7.164, 9.202, 23.137], [9.558, 7.483, 19.958], [0.304, 0.487, 17.989], [4.578, 7.453, 22.033], [4.372, 7.353, 19.98], [3.292, 9.012, 19.467], [1.027, 5.574, 18.837], [6.446, 2.937, 16.192], [5.691, 5.702, 21.748], [3.162, 2.204, 21.551], [0.771, 0.45, 23.563], [3.162, 5.706, 21.551], [4.195, 5.946, 17.804], [8.461, 3.954, 23.512], [8.145, 5.951, 19.304], [1.916, 5.7, 23.138], [6.02, 3.954, 23.562], [0.441, 9.202, 21.75], [4.658, 1.993, 17.754], [7.165, 5.702, 23.138], [1.916, 2.201, 23.138], [6.819, 5.83, 17.229], [7.165, 2.202, 23.138], [0.77, 3.951, 23.566], [3.211, 3.953, 23.506], [1.695, 7.41, 16.799], [7.143, 0.46, 19.044], [8.412, 2.204, 21.554], [1.519, 6.867, 14.991], [8.207, 4.966, 14.768], [3.212, 7.453, 23.509], [9.828, 7.451, 22.038], [4.579, 3.954, 22.034], [4.184, 0.419, 19.836], [9.679, 3.843, 19.862], [7.195, 3.98, 19.199], [3.002, 5.738, 19.415], [0.44, 5.701, 21.751], [9.324, 6.331, 17.69], [4.325, 3.971, 19.926], [7.096, 7.616, 19.246], [0.44, 2.201, 21.753], [8.247, 6.628, 15.96], [7.466, 7.42, 14.079], [9.568, 0.49, 19.918], [0.772, 7.451, 23.563], [1.917, 9.2, 23.137], [9.828, 3.95, 22.039], [1.338, 1.875, 19.124], [8.461, 7.453, 23.513], [8.462, 0.452, 23.511], [9.316, 2.174, 17.792], [8.269, 9.27, 19.427], [4.58, 0.454, 22.035], [0.505, 7.605, 18.384], [5.69, 9.204, 21.747], [1.034, 1.251, 16.386], [8.412, 5.705, 21.553], [9.594, 9.228, 17.9], [10.202, 2.551, 14.076], [1.948, 7.506, 19.774], [2.377, 4.774, 12.594], [1.617, 9.586, 18.503], [2.62, 3.804, 18.178], [7.161, 8.349, 16.482], [1.769, 2.882, 15.088], [1.76, 8.197, 13.448], [5.483, 4.181, 17.857], [3.932, 2.512, 15.257], [5.503, 6.905, 13.19], [4.139, 5.553, 11.813], [4.527, 9.035, 17.853], [8.951, 6.121, 13.027], [6.949, 9.619, 14.754], [8.75, 3.021, 15.71], [5.466, 0.201, 18.099], [9.659, 8.373, 12.527], [5.664, 0.411, 15.971]]}, "run_times": ["melt and quench of 2 cells with the learned potential PET-MAD, 64 runs (163 atoms): 2,088 to 6,359 s each on 4 vCPUs (AMD EPYC, Intel Xeon).", "r²SCAN relaxation, 127 runs (163 atoms): 118 to 863 s each on 16 vCPUs (AMD EPYC, Intel Xeon).", "HSE06 single point, 4 runs (163 atoms): 732 to 803 s each on 16 vCPUs (AMD EPYC, Intel Xeon)."]}